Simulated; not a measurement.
{"formula": "K2BaNpO5", "space_group": "Immm", "property": "altermagnetism and spin splitting", "method": {"name": "r²SCAN+U (U = 1 eV on Np)", "program": "dft", "known_error": "Its classing of a given order agreed with a second analysis for all 137 antiferromagnets in our tests, so it is as sure as the calculated order and structure."}, "notes": ["The values leave out spin–orbit coupling.", "The remaining notes are on the crystal's structure and ground state.", "The moments on neptunium are the spins alone, without the orbital moment, which opposes the spin and is usually as large or larger. The real moments on neptunium, and their order, may be quite different, or they may vanish.", "With spin–orbit coupling a gap in r²SCAN+U is usually too narrow, so it needn't be nearer the real one than the gap without.", "r²SCAN+U can choose the wrong magnetic order, or give one to a crystal that really has none."], "structure": {"cell": {"a": 4.267, "b": 6.048, "c": 12.704}, "sites": [["K", "4i", 0, 0, 0.2794], ["Ba", "2b", 0, 0.5, 0.5], ["Np", "2d", 0.5, 0, 0.5], ["O", "2c", 0.5, 0.5, 0], ["O", "8l", 0, 0.2592, 0.1104]], "relaxed_in": "r²SCAN+U (U = 1 eV on Np)", "starting_structure": "a calculated one from the Alexandria database"}, "values": {"is_altermagnet": false, "largest_spin_moment_within_a_sphere_μB": 1.03}, "ground_state": {"method": "r²SCAN+U", "program": "dft", "energy_above_hull_meV_per_atom": 13, "magnetic_order": "antiferromagnetic"}, "notes_on_the_results": {"notes": ["In the calculated order, spins are opposed in all of the Np–Np pairs at 4.27 Å and in all at 6.05 Å. The real crystal's pattern can be another.", "It isn't an altermagnet, since a translation takes one spin's atoms to the other's, which makes the two spins' bands the same at every k-point. None of the orders that were searched is one."]}}